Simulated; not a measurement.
{"formula": "LaMg4Ge2", "space_group": "P4_2/mnm", "property": "optical response and colour of a metal", "method": {"name": "r²SCAN", "program": "dft", "known_error": "In our tests on 21 metals, its reflectance near 633 nm missed the measured one by 4 percentage points in the median, but by 19 to 28 in copper, TiN and AuAl₂, and in an earlier test by 38 in VN."}, "notes": ["The spectrum is that of independent particles, without local fields or spin–orbit coupling. The free electrons' damping isn't calculated, but taken as 0.1 eV. The transitions between bands are smeared by 0.1 eV, and their lifetimes, which would smooth peaks and dips, are left out.", "A reflectance is a flat surface's at normal incidence, and the colour is that of its mirror reflection in daylight. They and ε are means over polarisations. The film is free-standing and has that mean ε, and the sunlight is AM1.5G. The sphere is far smaller than the wavelength, and a value for a range is a mean over photon energy. The dip is the lowest clear local minimum from 390 to 750 nm, and its place is only rough.", "r²SCAN misplaces the f levels of La, so the transitions from or to them are unreliable.", "The lowest plasmon is taken as the first energy at which ε₁ rises through zero with an ε₂ under 2, or under 5 if that zero is sharp. The strongest peak of energy loss can lie far higher. Over 8 eV ε₁ often grazes zero, so the plasmon can be many eV wide, and another zero could have counted. Its energy hasn't been tested against measurement."], "values": {"unscreened_plasma_energy_of_free_electrons_eV": 3.93, "least_unscreened_plasma_energy_over_polarisations_eV": 3.66, "polarisation_of_plasmon_and_onset": "along c", "lowest_plasmon_eV": 13.11, "interband_onset_eV": null, "reflectance_percent": {"450 nm": 54, "550 nm": 57, "633 nm": 56, "650 nm": 57}, "permittivity_at_633_nm": {"ε1": -0.99, "ε2": 22}, "dip_in_reflectance": {"wavelength_nm": 480, "reflectance_percent": 51}, "interband_ε2": {"0.5 eV": 40, "0.75 eV": 38, "1 eV": 36, "1.25 eV": 27, "1.5 eV": 22, "2 eV": 22, "3 eV": 15, "5 eV": 6.2}, "plasmonic_quality_−ε1/ε2_at_633_nm": 0.04, "colour_CIELAB": {"L*": 80, "a*": 1, "b*": 3, "C*": 3}, "sunlight_absorbed_by_an_opaque_piece_percent": 42, "daylight_through_a_10_nm_film_percent": 23, "width_of_hyperbolic_range_eV": 0.0, "absorption_of_a_small_sphere_in_water_um2_per_um3": {"400 to 700 nm": 15, "700 to 1350 nm": 5.4}, "mean_interband_ε2_from_800_to_2500_nm": 33}, "structure": {"cell": {"a": 8.524, "c": 4.297}, "sites": [["La", "2a", 0, 0, 0], ["Mg", "8i", 0.1603, 0.5912, 0], ["Ge", "4f", 0.2963, 0.2963, 0]], "relaxed_in": "r²SCAN", "starting_structure": "a calculated one from the Alexandria database"}, "ground_state": {"method": "r²SCAN", "program": "dft", "energy_above_hull_meV_per_atom": 34, "magnetic_order": "none"}, "notes_on_the_results": {"notes": ["The free electrons' plasma energy is 3.93 eV (3.7 across c and 4.4 along c). The plasmon is given for light polarised along c, where the crystal conducts best. That polarisation's ε₁ first rises through zero at 0.82 eV, but with an ε₂ of 23 that is too damped to count as a plasmon. The lowest zero that is sharp, or has little loss, is the plasmon at 13.11 eV.", "For light polarised along c, the ε₂ of the transitions between bands is already over 1 at 0.3 eV, the lowest energy that is looked at, so no onset is given. A clear window, in which it stays under 1 just above the plasmon, is looked for only where the plasmon lies under 5 eV.", "At 633 nm, by axis, ε is −2.6 + 22i across c and 2.3 + 23i along c. Depending on the polarisation, it reflects 57% across c and 55% along c, a contrast of 3 points by the unrounded values.", "The absorption of a small sphere of it in water has no strong, clear peak between 0.5 and 5 eV, but rises to 77 μm² per μm³ by 5 eV. The sphere's plasmon needs ε₁ near −3.5 and a small ε₂.", "From 1.34 eV to 2.11 eV, ε₁ is negative for one polarisation and positive for another, and that is the widest of several such stretches. But to count as hyperbolic it has to be larger in size than ε₂ in both, and no such range is 0.05 eV wide. Within that stretch it comes nearest at 1.84 eV, where ε is −3.8 + 23i across c and 5.2 + 24i along c."]}, "run_times": {"this_property": ["r²SCAN single point with independent-particle optics (14 atoms, 180 k-points, 45-point k-mesh for the optics, 194 bands, k·p interpolation between the k-points): 1.9 min on 4 vCPUs (AMD EPYC)."]}}